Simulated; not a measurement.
{"formula": "Al2GeBr8", "space_group": "C2/m", "property": "Bader charges", "method": {"name": "r²SCAN+rVV10, with Bader's analysis of the density", "program": "our DFT code", "known_error": "In our tests on over 100 crystals, our DFT code's and VASP's mean charges of an element differed by 0.01 e in the median, and by about 0.3 e at most, in perchlorates, where our DFT code's match a calculation with all the electrons."}, "notes": ["Sites are numbered by element in the order of the structure's list, and are given only where an element's atoms differ by 0.05 e or more.", "A Bader charge is not an oxidation state: in a salt it's usually smaller, and in an alloy it also counts how the atoms share the space.", "Our own script averages the atoms' charges, and gives any maximum of the density on a bond between two like atoms of a non-metal or metalloid to those atoms.", "The remaining notes are on the crystal's structure and ground state.", "The gap of a halide in r²SCAN+rVV10 is typically 25 to 35% too narrow, by our tests."], "caution": "The crystal's structure or ground state is in some doubt; see the notes after the results.", "structure": {"cell": {"a": 13.546, "b": 8.077, "c": 6.407, "beta": 94.47}, "sites": [["Al", "4i", 0.1807, 0, 0.6294], ["Ge", "2a", 0, 0, 0], ["Br", "4i", 0.1771, 0, 0.2654], ["Br", "4i", 0.3418, 0, 0.7522], ["Br", "8j", 0.0927, 0.2267, 0.7466]], "relaxed_in": "r²SCAN+rVV10", "starting_structure": "a calculated one from the Open Quantum Materials Database"}, "values": {"mean_charges_e": {"Al": 2.36, "Ge": 1.02, "Br": -0.72}, "charges_of_unlike_sites_e": {"Br1": -0.71, "Br2": -0.78, "Br3": -0.69}, "mean_basin_volumes_Å3": {"Al": 5.3, "Ge": 17.9, "Br": 39.6}}, "ground_state": {"method": "r²SCAN+rVV10", "program": "our DFT code", "energy_above_hull_meV_per_atom": 11, "magnetic_order": "none"}, "notes_on_the_results": {"notes": ["The remaining notes are on the crystal's structure and ground state.", "The crystal's relaxation moved far from the starting structure.", "The crystal lies 11 meV per atom above another structure of this formula, one built by analogy with a form of Al₂VCl₈, in space group C2/c."]}, "run_times": {"this_property": ["Our DFT code, r²SCAN+rVV10 single point with Bader charges (11 atoms, 120 k-points): 12 s on 16 vCPUs (Intel Xeon)."]}}